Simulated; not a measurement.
{"series": "Quadrupole couplings: single H atoms in oxygen vacancies in amorphous In–Ga–Zn oxides with In:Ga = 1:1", "what_changes": "Zn's share of the cations, and the rate of cooling where the members' names differ in it", "about": "These values are gathered from the members' own records, and the series may have further members that aren't given here. A pair of members is compared in the methods that have both. The methods disagree on it if two put it in opposite orders, each by more than any stated margin, and it's otherwise too close to tell if one is within that margin. Signs are counted likewise. A percentage is null where the mean size is within the margin. Agreement between methods doesn't show that they're right.", "quantities": [{"quantity": "the mean over a film of the size of ²H's C_Q at an H on metal at charge +1, in MHz", "methods_and_checks": ["Plane-wave PAW DFT in VASP 6.6.1, with the potentials In_d, Ga_d_GW, Zn, O and H, at 450 eV, in a periodic amorphous cell of about 72 metal atoms, made self-consistent at the one k-point (¼, ¼, ¼). Each run begins with a rough one in PBEsol, which in a charged cell gives a BRMIX warning, as it starts from neutral atoms. Every run is a single point at a structure that r²SCAN relaxed in our DFT code, in a cell that a learned potential had quenched. A defect's structure is a minimum from a search about one site. It needn't be the lowest there, nor its charge the stable one. The cell has one defect for about 100 O, and a uniform background cancels any charge. Its O are matched to the perfect film's by the least movement, which also names any vacant site, and a distance from the defect is from the nearest of that site and its H. r²SCAN and LAK are meta-GGAs, and HSE06 is a screened hybrid. A quadrupole coupling, as NMR sees it, is C_Q = eQV_zz/h, where V_zz is the largest principal value in size of the electric field gradient at the nucleus, with the atoms at rest and no spin. η is that tensor's asymmetry, from 0 to 1, and near 1 the sign of C_Q means little. Q is 2.85783 for ²H, −25.58 for ¹⁷O, 772 for ¹¹⁵In, 107 for ⁷¹Ga and 122 for ⁶⁷Zn, in mb (Pyykkö, Mol. Phys. 116, 1328, 2018), the last good to 8%. The cores are frozen, so their polarisation is left out. The atoms described are any H, any hydroxyl's O, the nearest metal to any H on metal and, where electrons are trapped, the nearby metal or pair of metals whose spheres gain most s electrons in r²SCAN. Beside an H, those must also match the metals that hold the electrons in our DFT code. If that leaves no O or no metal, the most changed one is added, which is that within 4 Å whose 1s level the defect moves most, up or down. In, Ga and Zn count as bonded to O within 2.65, 2.35 and 2.5 Å, and to H within 2.45, 2.2 and 2.25, and H to O within 1.3. Against PySCF's r²SCAN with all electrons in 11 small molecules, the gradients at In, Ga and Zn were on average 10 to 12% too small with the usual potentials, and 2 to 4% with semicore ones, which free the next s and p shells. With either they were about 4% too small at O, and 3% too large at H. In four cells of amorphous InGaZnO₄, semicore potentials raised In's by 10%, Ga's by 9% and Zn's by 4%. No value here is corrected for that. In five defects' cells with the usual potentials, a cutoff of 600 eV or four k-points moved an element's in r²SCAN by under 1% on average. No larger cell was tried, and no second code has repeated a film. Against seven measured couplings of Zn, Ga and O in crystalline oxides and hydroxides, r²SCAN's median miss was 20%, which misses our bar of 15%, LAK's 20% and HSE06's 18%. r²SCAN's were 20 to 26% too small at three Ga, 43% at the one Zn, and up to 17% too large at three O. With semicore potentials, which we tried afterwards, its median miss was 18%. We found none at In or H, or in a film. Sites with no such form, which can be most of them, give no value. Two sites that lead to one form count once, and a quantity is over those that have it in all its methods. The methods share their atoms, so they can agree on a difference that is only the sample's scatter."], "members": [{"member": "In:Ga:Zn = 1:1:0, cooled at 10 K/ps", "note": "Over 24 values, with a standard error of about 0.003. In 4, the form leaves a lasting rearrangement of the film. In 1, the form relaxes to another structure in HSE06. In 1, the form lies over another that a wider search found at its site.", "r²SCAN": 0.065, "LAK": 0.068, "HSE06": 0.067}, {"member": "In:Ga:Zn = 1:1:1, cooled at 10 K/ps", "note": "Over 48 values, with a standard error of about 0.002. In 10, the form leaves a lasting rearrangement of the film. In 4, the form lies over another that a wider search found at its site. In 2, the form relaxes to another structure in HSE06.", "r²SCAN": 0.056, "LAK": 0.058, "HSE06": 0.058}, {"member": "In:Ga:Zn = 1:1:2, cooled at 30 K/ps", "note": "Over 24 values, with a standard error of about 0.003. In 4, the form lies over another that a wider search found at its site. In 5, the form leaves a lasting rearrangement of the film.", "r²SCAN": 0.055, "LAK": 0.057, "HSE06": 0.057}, {"member": "In:Ga:Zn = 1:1:4, cooled at 10 K/ps", "note": "Over 18 values, with a standard error of about 0.004. In 4, the form leaves a lasting rearrangement of the film.", "r²SCAN": 0.052, "LAK": 0.054, "HSE06": 0.054}], "agreement": {"margin": 0.006, "all methods": {"on_each_member's_sign": {"agree": 4, "disagree": 0}, "on_each_pair's_order": {"agree": 3, "disagree": 0, "too_close_to_tell": 3}}, "LAK against r²SCAN": {"on_each_member's_sign": {"agree": 4, "disagree": 0}, "on_each_pair's_order": {"agree": 3, "disagree": 0, "too_close_to_tell": 3}, "mean_difference": 0.00225, "mean_absolute_difference_as_percent_of_the_mean_size": 3.9, "mean_absolute_difference_in_changes_between_members_as_percent_of_their_mean_size": 7.5}, "HSE06 against r²SCAN": {"on_each_member's_sign": {"agree": 4, "disagree": 0}, "on_each_pair's_order": {"agree": 3, "disagree": 0, "too_close_to_tell": 3}, "mean_difference": 0.002, "mean_absolute_difference_as_percent_of_the_mean_size": 3.5, "mean_absolute_difference_in_changes_between_members_as_percent_of_their_mean_size": 0.0}}}, {"quantity": "the mean over a film of the size of ²H's C_Q at an H on metal at charge −1 (with two electrons trapped on metals), in MHz", "methods_and_checks": ["Plane-wave PAW DFT in VASP 6.6.1, with the potentials In_d, Ga_d_GW, Zn, O and H, at 450 eV, in a periodic amorphous cell of about 72 metal atoms, made self-consistent at the one k-point (¼, ¼, ¼). Each run begins with a rough one in PBEsol, which in a charged cell gives a BRMIX warning, as it starts from neutral atoms. Every run is a single point at a structure that r²SCAN relaxed in our DFT code, in a cell that a learned potential had quenched. A defect's structure is a minimum from a search about one site. It needn't be the lowest there, nor its charge the stable one. The cell has one defect for about 100 O, and a uniform background cancels any charge. Its O are matched to the perfect film's by the least movement, which also names any vacant site, and a distance from the defect is from the nearest of that site and its H. r²SCAN and LAK are meta-GGAs, and HSE06 is a screened hybrid. A quadrupole coupling, as NMR sees it, is C_Q = eQV_zz/h, where V_zz is the largest principal value in size of the electric field gradient at the nucleus, with the atoms at rest and no spin. η is that tensor's asymmetry, from 0 to 1, and near 1 the sign of C_Q means little. Q is 2.85783 for ²H, −25.58 for ¹⁷O, 772 for ¹¹⁵In, 107 for ⁷¹Ga and 122 for ⁶⁷Zn, in mb (Pyykkö, Mol. Phys. 116, 1328, 2018), the last good to 8%. The cores are frozen, so their polarisation is left out. The atoms described are any H, any hydroxyl's O, the nearest metal to any H on metal and, where electrons are trapped, the nearby metal or pair of metals whose spheres gain most s electrons in r²SCAN. Beside an H, those must also match the metals that hold the electrons in our DFT code. If that leaves no O or no metal, the most changed one is added, which is that within 4 Å whose 1s level the defect moves most, up or down. In, Ga and Zn count as bonded to O within 2.65, 2.35 and 2.5 Å, and to H within 2.45, 2.2 and 2.25, and H to O within 1.3. Against PySCF's r²SCAN with all electrons in 11 small molecules, the gradients at In, Ga and Zn were on average 10 to 12% too small with the usual potentials, and 2 to 4% with semicore ones, which free the next s and p shells. With either they were about 4% too small at O, and 3% too large at H. In four cells of amorphous InGaZnO₄, semicore potentials raised In's by 10%, Ga's by 9% and Zn's by 4%. No value here is corrected for that. In five defects' cells with the usual potentials, a cutoff of 600 eV or four k-points moved an element's in r²SCAN by under 1% on average. No larger cell was tried, and no second code has repeated a film. Against seven measured couplings of Zn, Ga and O in crystalline oxides and hydroxides, r²SCAN's median miss was 20%, which misses our bar of 15%, LAK's 20% and HSE06's 18%. r²SCAN's were 20 to 26% too small at three Ga, 43% at the one Zn, and up to 17% too large at three O. With semicore potentials, which we tried afterwards, its median miss was 18%. We found none at In or H, or in a film. Sites with no such form, which can be most of them, give no value. Two sites that lead to one form count once, and a quantity is over those that have it in all its methods. The methods share their atoms, so they can agree on a difference that is only the sample's scatter."], "members": [{"member": "In:Ga:Zn = 1:1:0, cooled at 10 K/ps", "note": "Over 33 values, with a standard error of about 0.003. In 33, the form is of a sort that in HSE06 is almost never as stable as charge +1, except in Ga-rich films with no In. In 6, the form leaves a lasting rearrangement of the film. In 19, the form lies over another that a wider search found at its site. In 14, the form is shallow in r²SCAN, and may ionise in a larger cell. In 2, the form relaxes to another structure in HSE06.", "r²SCAN": 0.066, "LAK": 0.069, "HSE06": 0.068}, {"member": "In:Ga:Zn = 1:1:1, cooled at 10 K/ps", "note": "Over 66 values, with a standard error of about 0.002. In 13, the form leaves a lasting rearrangement of the film. In 44, the form lies over another that a wider search found at its site. In 66, the form is of a sort that in HSE06 is almost never as stable as charge +1, except in Ga-rich films with no In. In 36, the form is shallow in r²SCAN, and may ionise in a larger cell. In 2, the form relaxes to another structure in HSE06.", "r²SCAN": 0.066, "LAK": 0.068, "HSE06": 0.067}, {"member": "In:Ga:Zn = 1:1:2, cooled at 30 K/ps", "note": "Over 29 values, with a standard error of about 0.003. In 15, the form is shallow in r²SCAN, and may ionise in a larger cell. In 10, the form leaves a lasting rearrangement of the film. In 13, the form lies over another that a wider search found at its site. In 29, the form is of a sort that in HSE06 is almost never as stable as charge +1, except in Ga-rich films with no In.", "r²SCAN": 0.062, "LAK": 0.064, "HSE06": 0.064}, {"member": "In:Ga:Zn = 1:1:4, cooled at 10 K/ps", "note": "Over 22 values, with a standard error of about 0.003. In 13, the form is shallow in r²SCAN, and may ionise in a larger cell. In 9, the form lies over another that a wider search found at its site. In 22, the form is of a sort that in HSE06 is almost never as stable as charge +1, except in Ga-rich films with no In. In 6, the form leaves a lasting rearrangement of the film.", "r²SCAN": 0.06, "LAK": 0.062, "HSE06": 0.062}], "agreement": {"margin": 0.005, "all methods": {"on_each_member's_sign": {"agree": 4, "disagree": 0}, "on_each_pair's_order": {"agree": 1, "disagree": 0, "too_close_to_tell": 5}}, "LAK against r²SCAN": {"on_each_member's_sign": {"agree": 4, "disagree": 0}, "on_each_pair's_order": {"agree": 2, "disagree": 0, "too_close_to_tell": 4}, "mean_difference": 0.00225, "mean_absolute_difference_as_percent_of_the_mean_size": 3.5, "mean_absolute_difference_in_changes_between_members_as_percent_of_their_mean_size": null}, "HSE06 against r²SCAN": {"on_each_member's_sign": {"agree": 4, "disagree": 0}, "on_each_pair's_order": {"agree": 1, "disagree": 0, "too_close_to_tell": 5}, "mean_difference": 0.00175, "mean_absolute_difference_as_percent_of_the_mean_size": 2.8, "mean_absolute_difference_in_changes_between_members_as_percent_of_their_mean_size": null}}}, {"quantity": "the mean over a film of the size of ¹¹⁵In's C_Q at a metal with a share of the trapped electrons at charge −1 (with two electrons trapped on metals), in MHz", "methods_and_checks": ["Plane-wave PAW DFT in VASP 6.6.1, with the potentials In_d, Ga_d_GW, Zn, O and H, at 450 eV, in a periodic amorphous cell of about 72 metal atoms, made self-consistent at the one k-point (¼, ¼, ¼). Each run begins with a rough one in PBEsol, which in a charged cell gives a BRMIX warning, as it starts from neutral atoms. Every run is a single point at a structure that r²SCAN relaxed in our DFT code, in a cell that a learned potential had quenched. A defect's structure is a minimum from a search about one site. It needn't be the lowest there, nor its charge the stable one. The cell has one defect for about 100 O, and a uniform background cancels any charge. Its O are matched to the perfect film's by the least movement, which also names any vacant site, and a distance from the defect is from the nearest of that site and its H. r²SCAN and LAK are meta-GGAs, and HSE06 is a screened hybrid. A quadrupole coupling, as NMR sees it, is C_Q = eQV_zz/h, where V_zz is the largest principal value in size of the electric field gradient at the nucleus, with the atoms at rest and no spin. η is that tensor's asymmetry, from 0 to 1, and near 1 the sign of C_Q means little. Q is 2.85783 for ²H, −25.58 for ¹⁷O, 772 for ¹¹⁵In, 107 for ⁷¹Ga and 122 for ⁶⁷Zn, in mb (Pyykkö, Mol. Phys. 116, 1328, 2018), the last good to 8%. The cores are frozen, so their polarisation is left out. The atoms described are any H, any hydroxyl's O, the nearest metal to any H on metal and, where electrons are trapped, the nearby metal or pair of metals whose spheres gain most s electrons in r²SCAN. Beside an H, those must also match the metals that hold the electrons in our DFT code. If that leaves no O or no metal, the most changed one is added, which is that within 4 Å whose 1s level the defect moves most, up or down. In, Ga and Zn count as bonded to O within 2.65, 2.35 and 2.5 Å, and to H within 2.45, 2.2 and 2.25, and H to O within 1.3. Against PySCF's r²SCAN with all electrons in 11 small molecules, the gradients at In, Ga and Zn were on average 10 to 12% too small with the usual potentials, and 2 to 4% with semicore ones, which free the next s and p shells. With either they were about 4% too small at O, and 3% too large at H. In four cells of amorphous InGaZnO₄, semicore potentials raised In's by 10%, Ga's by 9% and Zn's by 4%. No value here is corrected for that. In five defects' cells with the usual potentials, a cutoff of 600 eV or four k-points moved an element's in r²SCAN by under 1% on average. No larger cell was tried, and no second code has repeated a film. Against seven measured couplings of Zn, Ga and O in crystalline oxides and hydroxides, r²SCAN's median miss was 20%, which misses our bar of 15%, LAK's 20% and HSE06's 18%. r²SCAN's were 20 to 26% too small at three Ga, 43% at the one Zn, and up to 17% too large at three O. With semicore potentials, which we tried afterwards, its median miss was 18%. We found none at In or H, or in a film. Sites with no such form, which can be most of them, give no value. Two sites that lead to one form count once, and a quantity is over those that have it in all its methods. The methods share their atoms, so they can agree on a difference that is only the sample's scatter."], "members": [{"member": "In:Ga:Zn = 1:1:0, cooled at 10 K/ps", "note": "Over 36 values, with a standard error of about 15. In 36, the form is of a sort that in HSE06 is almost never as stable as charge +1, except in Ga-rich films with no In. In 5, the form leaves a lasting rearrangement of the film. In 16, the form is shallow in r²SCAN, and may ionise in a larger cell. In 18, the form lies over another that a wider search found at its site. In 2, the form relaxes to another structure in HSE06.", "r²SCAN": 287.0, "LAK": 295.0, "HSE06": 305.0}, {"member": "In:Ga:Zn = 1:1:1, cooled at 10 K/ps", "note": "Over 50 values, with a standard error of about 15. In 31, the form is shallow in r²SCAN, and may ionise in a larger cell. In 50, the form is of a sort that in HSE06 is almost never as stable as charge +1, except in Ga-rich films with no In. In 30, the form lies over another that a wider search found at its site. In 9, the form leaves a lasting rearrangement of the film. In 3, the form relaxes to another structure in HSE06.", "r²SCAN": 275.0, "LAK": 284.0, "HSE06": 293.0}, {"member": "In:Ga:Zn = 1:1:2, cooled at 30 K/ps", "note": "Over 23 values, with a standard error of about 21. In 23, the form is of a sort that in HSE06 is almost never as stable as charge +1, except in Ga-rich films with no In. In 11, the form is shallow in r²SCAN, and may ionise in a larger cell. In 10, the form leaves a lasting rearrangement of the film. In 10, the form lies over another that a wider search found at its site.", "r²SCAN": 296.0, "LAK": 304.0, "HSE06": 314.0}, {"member": "In:Ga:Zn = 1:1:4, cooled at 10 K/ps", "note": "Over 15 values, with a standard error of about 24. In 9, the form is shallow in r²SCAN, and may ionise in a larger cell. In 6, the form lies over another that a wider search found at its site. In 15, the form is of a sort that in HSE06 is almost never as stable as charge +1, except in Ga-rich films with no In. In 4, the form leaves a lasting rearrangement of the film.", "r²SCAN": 252.0, "LAK": 261.0, "HSE06": 269.0}], "agreement": {"margin": 33.0, "all methods": {"on_each_member's_sign": {"agree": 4, "disagree": 0}, "on_each_pair's_order": {"agree": 2, "disagree": 0, "too_close_to_tell": 4}}, "LAK against r²SCAN": {"on_each_member's_sign": {"agree": 4, "disagree": 0}, "on_each_pair's_order": {"agree": 2, "disagree": 0, "too_close_to_tell": 4}, "mean_difference": 8.5, "mean_absolute_difference_as_percent_of_the_mean_size": 3.1, "mean_absolute_difference_in_changes_between_members_as_percent_of_their_mean_size": null}, "HSE06 against r²SCAN": {"on_each_member's_sign": {"agree": 4, "disagree": 0}, "on_each_pair's_order": {"agree": 2, "disagree": 0, "too_close_to_tell": 4}, "mean_difference": 17.8, "mean_absolute_difference_as_percent_of_the_mean_size": 6.4, "mean_absolute_difference_in_changes_between_members_as_percent_of_their_mean_size": null}}}, {"quantity": "the mean over a film of the size of ¹¹⁵In's C_Q at the nearest metal to an H on metal at charge +1, in MHz", "methods_and_checks": ["Plane-wave PAW DFT in VASP 6.6.1, with the potentials In_d, Ga_d_GW, Zn, O and H, at 450 eV, in a periodic amorphous cell of about 72 metal atoms, made self-consistent at the one k-point (¼, ¼, ¼). Each run begins with a rough one in PBEsol, which in a charged cell gives a BRMIX warning, as it starts from neutral atoms. Every run is a single point at a structure that r²SCAN relaxed in our DFT code, in a cell that a learned potential had quenched. A defect's structure is a minimum from a search about one site. It needn't be the lowest there, nor its charge the stable one. The cell has one defect for about 100 O, and a uniform background cancels any charge. Its O are matched to the perfect film's by the least movement, which also names any vacant site, and a distance from the defect is from the nearest of that site and its H. r²SCAN and LAK are meta-GGAs, and HSE06 is a screened hybrid. A quadrupole coupling, as NMR sees it, is C_Q = eQV_zz/h, where V_zz is the largest principal value in size of the electric field gradient at the nucleus, with the atoms at rest and no spin. η is that tensor's asymmetry, from 0 to 1, and near 1 the sign of C_Q means little. Q is 2.85783 for ²H, −25.58 for ¹⁷O, 772 for ¹¹⁵In, 107 for ⁷¹Ga and 122 for ⁶⁷Zn, in mb (Pyykkö, Mol. Phys. 116, 1328, 2018), the last good to 8%. The cores are frozen, so their polarisation is left out. The atoms described are any H, any hydroxyl's O, the nearest metal to any H on metal and, where electrons are trapped, the nearby metal or pair of metals whose spheres gain most s electrons in r²SCAN. Beside an H, those must also match the metals that hold the electrons in our DFT code. If that leaves no O or no metal, the most changed one is added, which is that within 4 Å whose 1s level the defect moves most, up or down. In, Ga and Zn count as bonded to O within 2.65, 2.35 and 2.5 Å, and to H within 2.45, 2.2 and 2.25, and H to O within 1.3. Against PySCF's r²SCAN with all electrons in 11 small molecules, the gradients at In, Ga and Zn were on average 10 to 12% too small with the usual potentials, and 2 to 4% with semicore ones, which free the next s and p shells. With either they were about 4% too small at O, and 3% too large at H. In four cells of amorphous InGaZnO₄, semicore potentials raised In's by 10%, Ga's by 9% and Zn's by 4%. No value here is corrected for that. In five defects' cells with the usual potentials, a cutoff of 600 eV or four k-points moved an element's in r²SCAN by under 1% on average. No larger cell was tried, and no second code has repeated a film. Against seven measured couplings of Zn, Ga and O in crystalline oxides and hydroxides, r²SCAN's median miss was 20%, which misses our bar of 15%, LAK's 20% and HSE06's 18%. r²SCAN's were 20 to 26% too small at three Ga, 43% at the one Zn, and up to 17% too large at three O. With semicore potentials, which we tried afterwards, its median miss was 18%. We found none at In or H, or in a film. Sites with no such form, which can be most of them, give no value. Two sites that lead to one form count once, and a quantity is over those that have it in all its methods. The methods share their atoms, so they can agree on a difference that is only the sample's scatter."], "members": [{"member": "In:Ga:Zn = 1:1:0, cooled at 10 K/ps", "note": "Over 7 values, with a standard error of about 25. In 2, the form leaves a lasting rearrangement of the film. In 1, the form relaxes to another structure in HSE06.", "r²SCAN": 252.0, "LAK": 249.0, "HSE06": 263.0}, {"member": "In:Ga:Zn = 1:1:1, cooled at 10 K/ps", "note": "Over 9 values, with a standard error of about 32. In 2, the form leaves a lasting rearrangement of the film. In 1, the form relaxes to another structure in HSE06.", "r²SCAN": 257.0, "LAK": 254.0, "HSE06": 268.0}], "agreement": {"margin": 45.0, "all methods": {"on_each_member's_sign": {"agree": 2, "disagree": 0}, "on_each_pair's_order": {"agree": 0, "disagree": 0, "too_close_to_tell": 1}}, "LAK against r²SCAN": {"on_each_member's_sign": {"agree": 2, "disagree": 0}, "on_each_pair's_order": {"agree": 0, "disagree": 0, "too_close_to_tell": 1}, "mean_difference": -3.0, "mean_absolute_difference_as_percent_of_the_mean_size": 1.2, "mean_absolute_difference_in_changes_between_members_as_percent_of_their_mean_size": null}, "HSE06 against r²SCAN": {"on_each_member's_sign": {"agree": 2, "disagree": 0}, "on_each_pair's_order": {"agree": 0, "disagree": 0, "too_close_to_tell": 1}, "mean_difference": 11.0, "mean_absolute_difference_as_percent_of_the_mean_size": 4.3, "mean_absolute_difference_in_changes_between_members_as_percent_of_their_mean_size": null}}}, {"quantity": "the mean over a film of the size of ¹¹⁵In's C_Q at the nearest metal to an H on metal at charge −1 (with two electrons trapped on metals), in MHz", "methods_and_checks": ["Plane-wave PAW DFT in VASP 6.6.1, with the potentials In_d, Ga_d_GW, Zn, O and H, at 450 eV, in a periodic amorphous cell of about 72 metal atoms, made self-consistent at the one k-point (¼, ¼, ¼). Each run begins with a rough one in PBEsol, which in a charged cell gives a BRMIX warning, as it starts from neutral atoms. Every run is a single point at a structure that r²SCAN relaxed in our DFT code, in a cell that a learned potential had quenched. A defect's structure is a minimum from a search about one site. It needn't be the lowest there, nor its charge the stable one. The cell has one defect for about 100 O, and a uniform background cancels any charge. Its O are matched to the perfect film's by the least movement, which also names any vacant site, and a distance from the defect is from the nearest of that site and its H. r²SCAN and LAK are meta-GGAs, and HSE06 is a screened hybrid. A quadrupole coupling, as NMR sees it, is C_Q = eQV_zz/h, where V_zz is the largest principal value in size of the electric field gradient at the nucleus, with the atoms at rest and no spin. η is that tensor's asymmetry, from 0 to 1, and near 1 the sign of C_Q means little. Q is 2.85783 for ²H, −25.58 for ¹⁷O, 772 for ¹¹⁵In, 107 for ⁷¹Ga and 122 for ⁶⁷Zn, in mb (Pyykkö, Mol. Phys. 116, 1328, 2018), the last good to 8%. The cores are frozen, so their polarisation is left out. The atoms described are any H, any hydroxyl's O, the nearest metal to any H on metal and, where electrons are trapped, the nearby metal or pair of metals whose spheres gain most s electrons in r²SCAN. Beside an H, those must also match the metals that hold the electrons in our DFT code. If that leaves no O or no metal, the most changed one is added, which is that within 4 Å whose 1s level the defect moves most, up or down. In, Ga and Zn count as bonded to O within 2.65, 2.35 and 2.5 Å, and to H within 2.45, 2.2 and 2.25, and H to O within 1.3. Against PySCF's r²SCAN with all electrons in 11 small molecules, the gradients at In, Ga and Zn were on average 10 to 12% too small with the usual potentials, and 2 to 4% with semicore ones, which free the next s and p shells. With either they were about 4% too small at O, and 3% too large at H. In four cells of amorphous InGaZnO₄, semicore potentials raised In's by 10%, Ga's by 9% and Zn's by 4%. No value here is corrected for that. In five defects' cells with the usual potentials, a cutoff of 600 eV or four k-points moved an element's in r²SCAN by under 1% on average. No larger cell was tried, and no second code has repeated a film. Against seven measured couplings of Zn, Ga and O in crystalline oxides and hydroxides, r²SCAN's median miss was 20%, which misses our bar of 15%, LAK's 20% and HSE06's 18%. r²SCAN's were 20 to 26% too small at three Ga, 43% at the one Zn, and up to 17% too large at three O. With semicore potentials, which we tried afterwards, its median miss was 18%. We found none at In or H, or in a film. Sites with no such form, which can be most of them, give no value. Two sites that lead to one form count once, and a quantity is over those that have it in all its methods. The methods share their atoms, so they can agree on a difference that is only the sample's scatter."], "members": [{"member": "In:Ga:Zn = 1:1:0, cooled at 10 K/ps", "note": "Over 12 values, with a standard error of about 30. In 12, the form is of a sort that in HSE06 is almost never as stable as charge +1, except in Ga-rich films with no In. In 7, the form is shallow in r²SCAN, and may ionise in a larger cell. In 5, the form lies over another that a wider search found at its site. In 1, the form relaxes to another structure in HSE06.", "r²SCAN": 275.0, "LAK": 273.0, "HSE06": 286.0}, {"member": "In:Ga:Zn = 1:1:1, cooled at 10 K/ps", "note": "Over 16 values, with a standard error of about 23. In 9, the form is shallow in r²SCAN, and may ionise in a larger cell. In 13, the form lies over another that a wider search found at its site. In 16, the form is of a sort that in HSE06 is almost never as stable as charge +1, except in Ga-rich films with no In. In 2, the form leaves a lasting rearrangement of the film.", "r²SCAN": 295.0, "LAK": 292.0, "HSE06": 308.0}], "agreement": {"margin": 42.0, "all methods": {"on_each_member's_sign": {"agree": 2, "disagree": 0}, "on_each_pair's_order": {"agree": 0, "disagree": 0, "too_close_to_tell": 1}}, "LAK against r²SCAN": {"on_each_member's_sign": {"agree": 2, "disagree": 0}, "on_each_pair's_order": {"agree": 0, "disagree": 0, "too_close_to_tell": 1}, "mean_difference": -2.5, "mean_absolute_difference_as_percent_of_the_mean_size": 0.9, "mean_absolute_difference_in_changes_between_members_as_percent_of_their_mean_size": null}, "HSE06 against r²SCAN": {"on_each_member's_sign": {"agree": 2, "disagree": 0}, "on_each_pair's_order": {"agree": 0, "disagree": 0, "too_close_to_tell": 1}, "mean_difference": 12.0, "mean_absolute_difference_as_percent_of_the_mean_size": 4.2, "mean_absolute_difference_in_changes_between_members_as_percent_of_their_mean_size": null}}}, {"quantity": "the mean over a film of the size of ¹⁷O's C_Q at the most changed O within 4 Å at charge +1, in MHz", "methods_and_checks": ["Plane-wave PAW DFT in VASP 6.6.1, with the potentials In_d, Ga_d_GW, Zn, O and H, at 450 eV, in a periodic amorphous cell of about 72 metal atoms, made self-consistent at the one k-point (¼, ¼, ¼). Each run begins with a rough one in PBEsol, which in a charged cell gives a BRMIX warning, as it starts from neutral atoms. Every run is a single point at a structure that r²SCAN relaxed in our DFT code, in a cell that a learned potential had quenched. A defect's structure is a minimum from a search about one site. It needn't be the lowest there, nor its charge the stable one. The cell has one defect for about 100 O, and a uniform background cancels any charge. Its O are matched to the perfect film's by the least movement, which also names any vacant site, and a distance from the defect is from the nearest of that site and its H. r²SCAN and LAK are meta-GGAs, and HSE06 is a screened hybrid. A quadrupole coupling, as NMR sees it, is C_Q = eQV_zz/h, where V_zz is the largest principal value in size of the electric field gradient at the nucleus, with the atoms at rest and no spin. η is that tensor's asymmetry, from 0 to 1, and near 1 the sign of C_Q means little. Q is 2.85783 for ²H, −25.58 for ¹⁷O, 772 for ¹¹⁵In, 107 for ⁷¹Ga and 122 for ⁶⁷Zn, in mb (Pyykkö, Mol. Phys. 116, 1328, 2018), the last good to 8%. The cores are frozen, so their polarisation is left out. The atoms described are any H, any hydroxyl's O, the nearest metal to any H on metal and, where electrons are trapped, the nearby metal or pair of metals whose spheres gain most s electrons in r²SCAN. Beside an H, those must also match the metals that hold the electrons in our DFT code. If that leaves no O or no metal, the most changed one is added, which is that within 4 Å whose 1s level the defect moves most, up or down. In, Ga and Zn count as bonded to O within 2.65, 2.35 and 2.5 Å, and to H within 2.45, 2.2 and 2.25, and H to O within 1.3. Against PySCF's r²SCAN with all electrons in 11 small molecules, the gradients at In, Ga and Zn were on average 10 to 12% too small with the usual potentials, and 2 to 4% with semicore ones, which free the next s and p shells. With either they were about 4% too small at O, and 3% too large at H. In four cells of amorphous InGaZnO₄, semicore potentials raised In's by 10%, Ga's by 9% and Zn's by 4%. No value here is corrected for that. In five defects' cells with the usual potentials, a cutoff of 600 eV or four k-points moved an element's in r²SCAN by under 1% on average. No larger cell was tried, and no second code has repeated a film. Against seven measured couplings of Zn, Ga and O in crystalline oxides and hydroxides, r²SCAN's median miss was 20%, which misses our bar of 15%, LAK's 20% and HSE06's 18%. r²SCAN's were 20 to 26% too small at three Ga, 43% at the one Zn, and up to 17% too large at three O. With semicore potentials, which we tried afterwards, its median miss was 18%. We found none at In or H, or in a film. Sites with no such form, which can be most of them, give no value. Two sites that lead to one form count once, and a quantity is over those that have it in all its methods. The methods share their atoms, so they can agree on a difference that is only the sample's scatter."], "members": [{"member": "In:Ga:Zn = 1:1:0, cooled at 10 K/ps", "note": "Over 24 values, with a standard error of about 0.33. In 4, the form leaves a lasting rearrangement of the film. In 1, the form relaxes to another structure in HSE06. In 1, the form lies over another that a wider search found at its site.", "r²SCAN": 4.03, "LAK": 3.77, "HSE06": 4.19}, {"member": "In:Ga:Zn = 1:1:1, cooled at 10 K/ps", "note": "Over 48 values, with a standard error of about 0.22. In 10, the form leaves a lasting rearrangement of the film. In 4, the form lies over another that a wider search found at its site. In 2, the form relaxes to another structure in HSE06.", "r²SCAN": 3.58, "LAK": 3.36, "HSE06": 3.72}, {"member": "In:Ga:Zn = 1:1:2, cooled at 30 K/ps", "note": "Over 24 values, with a standard error of about 0.27. In 4, the form lies over another that a wider search found at its site. In 5, the form leaves a lasting rearrangement of the film.", "r²SCAN": 3.62, "LAK": 3.43, "HSE06": 3.75}, {"member": "In:Ga:Zn = 1:1:4, cooled at 10 K/ps", "note": "Over 18 values, with a standard error of about 0.28. In 4, the form leaves a lasting rearrangement of the film.", "r²SCAN": 2.93, "LAK": 2.76, "HSE06": 3.04}], "agreement": {"margin": 0.47, "all methods": {"on_each_member's_sign": {"agree": 4, "disagree": 0}, "on_each_pair's_order": {"agree": 3, "disagree": 0, "too_close_to_tell": 3}}, "LAK against r²SCAN": {"on_each_member's_sign": {"agree": 4, "disagree": 0}, "on_each_pair's_order": {"agree": 3, "disagree": 0, "too_close_to_tell": 3}, "mean_difference": -0.21, "mean_absolute_difference_as_percent_of_the_mean_size": 5.9, "mean_absolute_difference_in_changes_between_members_as_percent_of_their_mean_size": 9.0}, "HSE06 against r²SCAN": {"on_each_member's_sign": {"agree": 4, "disagree": 0}, "on_each_pair's_order": {"agree": 3, "disagree": 0, "too_close_to_tell": 3}, "mean_difference": 0.135, "mean_absolute_difference_as_percent_of_the_mean_size": 3.8, "mean_absolute_difference_in_changes_between_members_as_percent_of_their_mean_size": 4.8}}}, {"quantity": "the mean over a film of the size of ¹⁷O's C_Q at the most changed O within 4 Å at charge −1 (with two electrons trapped on metals), in MHz", "methods_and_checks": ["Plane-wave PAW DFT in VASP 6.6.1, with the potentials In_d, Ga_d_GW, Zn, O and H, at 450 eV, in a periodic amorphous cell of about 72 metal atoms, made self-consistent at the one k-point (¼, ¼, ¼). Each run begins with a rough one in PBEsol, which in a charged cell gives a BRMIX warning, as it starts from neutral atoms. Every run is a single point at a structure that r²SCAN relaxed in our DFT code, in a cell that a learned potential had quenched. A defect's structure is a minimum from a search about one site. It needn't be the lowest there, nor its charge the stable one. The cell has one defect for about 100 O, and a uniform background cancels any charge. Its O are matched to the perfect film's by the least movement, which also names any vacant site, and a distance from the defect is from the nearest of that site and its H. r²SCAN and LAK are meta-GGAs, and HSE06 is a screened hybrid. A quadrupole coupling, as NMR sees it, is C_Q = eQV_zz/h, where V_zz is the largest principal value in size of the electric field gradient at the nucleus, with the atoms at rest and no spin. η is that tensor's asymmetry, from 0 to 1, and near 1 the sign of C_Q means little. Q is 2.85783 for ²H, −25.58 for ¹⁷O, 772 for ¹¹⁵In, 107 for ⁷¹Ga and 122 for ⁶⁷Zn, in mb (Pyykkö, Mol. Phys. 116, 1328, 2018), the last good to 8%. The cores are frozen, so their polarisation is left out. The atoms described are any H, any hydroxyl's O, the nearest metal to any H on metal and, where electrons are trapped, the nearby metal or pair of metals whose spheres gain most s electrons in r²SCAN. Beside an H, those must also match the metals that hold the electrons in our DFT code. If that leaves no O or no metal, the most changed one is added, which is that within 4 Å whose 1s level the defect moves most, up or down. In, Ga and Zn count as bonded to O within 2.65, 2.35 and 2.5 Å, and to H within 2.45, 2.2 and 2.25, and H to O within 1.3. Against PySCF's r²SCAN with all electrons in 11 small molecules, the gradients at In, Ga and Zn were on average 10 to 12% too small with the usual potentials, and 2 to 4% with semicore ones, which free the next s and p shells. With either they were about 4% too small at O, and 3% too large at H. In four cells of amorphous InGaZnO₄, semicore potentials raised In's by 10%, Ga's by 9% and Zn's by 4%. No value here is corrected for that. In five defects' cells with the usual potentials, a cutoff of 600 eV or four k-points moved an element's in r²SCAN by under 1% on average. No larger cell was tried, and no second code has repeated a film. Against seven measured couplings of Zn, Ga and O in crystalline oxides and hydroxides, r²SCAN's median miss was 20%, which misses our bar of 15%, LAK's 20% and HSE06's 18%. r²SCAN's were 20 to 26% too small at three Ga, 43% at the one Zn, and up to 17% too large at three O. With semicore potentials, which we tried afterwards, its median miss was 18%. We found none at In or H, or in a film. Sites with no such form, which can be most of them, give no value. Two sites that lead to one form count once, and a quantity is over those that have it in all its methods. The methods share their atoms, so they can agree on a difference that is only the sample's scatter."], "members": [{"member": "In:Ga:Zn = 1:1:0, cooled at 10 K/ps", "note": "Over 33 values, with a standard error of about 0.21. In 33, the form is of a sort that in HSE06 is almost never as stable as charge +1, except in Ga-rich films with no In. In 6, the form leaves a lasting rearrangement of the film. In 19, the form lies over another that a wider search found at its site. In 14, the form is shallow in r²SCAN, and may ionise in a larger cell. In 2, the form relaxes to another structure in HSE06.", "r²SCAN": 3.84, "LAK": 3.6, "HSE06": 4.02}, {"member": "In:Ga:Zn = 1:1:1, cooled at 10 K/ps", "note": "Over 66 values, with a standard error of about 0.15. In 13, the form leaves a lasting rearrangement of the film. In 44, the form lies over another that a wider search found at its site. In 66, the form is of a sort that in HSE06 is almost never as stable as charge +1, except in Ga-rich films with no In. In 36, the form is shallow in r²SCAN, and may ionise in a larger cell. In 2, the form relaxes to another structure in HSE06.", "r²SCAN": 3.83, "LAK": 3.6, "HSE06": 4.0}, {"member": "In:Ga:Zn = 1:1:2, cooled at 30 K/ps", "note": "Over 29 values, with a standard error of about 0.23. In 15, the form is shallow in r²SCAN, and may ionise in a larger cell. In 10, the form leaves a lasting rearrangement of the film. In 13, the form lies over another that a wider search found at its site. In 29, the form is of a sort that in HSE06 is almost never as stable as charge +1, except in Ga-rich films with no In.", "r²SCAN": 3.54, "LAK": 3.32, "HSE06": 3.69}, {"member": "In:Ga:Zn = 1:1:4, cooled at 10 K/ps", "note": "Over 22 values, with a standard error of about 0.24. In 13, the form is shallow in r²SCAN, and may ionise in a larger cell. In 9, the form lies over another that a wider search found at its site. In 22, the form is of a sort that in HSE06 is almost never as stable as charge +1, except in Ga-rich films with no In. In 6, the form leaves a lasting rearrangement of the film.", "r²SCAN": 3.19, "LAK": 3.01, "HSE06": 3.31}], "agreement": {"margin": 0.34, "all methods": {"on_each_member's_sign": {"agree": 4, "disagree": 0}, "on_each_pair's_order": {"agree": 2, "disagree": 0, "too_close_to_tell": 4}}, "LAK against r²SCAN": {"on_each_member's_sign": {"agree": 4, "disagree": 0}, "on_each_pair's_order": {"agree": 2, "disagree": 0, "too_close_to_tell": 4}, "mean_difference": -0.218, "mean_absolute_difference_as_percent_of_the_mean_size": 6.0, "mean_absolute_difference_in_changes_between_members_as_percent_of_their_mean_size": 8.5}, "HSE06 against r²SCAN": {"on_each_member's_sign": {"agree": 4, "disagree": 0}, "on_each_pair's_order": {"agree": 3, "disagree": 0, "too_close_to_tell": 3}, "mean_difference": 0.155, "mean_absolute_difference_as_percent_of_the_mean_size": 4.3, "mean_absolute_difference_in_changes_between_members_as_percent_of_their_mean_size": 8.9}}}, {"quantity": "the mean over a film of the size of ⁷¹Ga's C_Q at a metal with a share of the trapped electrons at charge −1 (with two electrons trapped on metals), in MHz", "methods_and_checks": ["Plane-wave PAW DFT in VASP 6.6.1, with the potentials In_d, Ga_d_GW, Zn, O and H, at 450 eV, in a periodic amorphous cell of about 72 metal atoms, made self-consistent at the one k-point (¼, ¼, ¼). Each run begins with a rough one in PBEsol, which in a charged cell gives a BRMIX warning, as it starts from neutral atoms. Every run is a single point at a structure that r²SCAN relaxed in our DFT code, in a cell that a learned potential had quenched. A defect's structure is a minimum from a search about one site. It needn't be the lowest there, nor its charge the stable one. The cell has one defect for about 100 O, and a uniform background cancels any charge. Its O are matched to the perfect film's by the least movement, which also names any vacant site, and a distance from the defect is from the nearest of that site and its H. r²SCAN and LAK are meta-GGAs, and HSE06 is a screened hybrid. A quadrupole coupling, as NMR sees it, is C_Q = eQV_zz/h, where V_zz is the largest principal value in size of the electric field gradient at the nucleus, with the atoms at rest and no spin. η is that tensor's asymmetry, from 0 to 1, and near 1 the sign of C_Q means little. Q is 2.85783 for ²H, −25.58 for ¹⁷O, 772 for ¹¹⁵In, 107 for ⁷¹Ga and 122 for ⁶⁷Zn, in mb (Pyykkö, Mol. Phys. 116, 1328, 2018), the last good to 8%. The cores are frozen, so their polarisation is left out. The atoms described are any H, any hydroxyl's O, the nearest metal to any H on metal and, where electrons are trapped, the nearby metal or pair of metals whose spheres gain most s electrons in r²SCAN. Beside an H, those must also match the metals that hold the electrons in our DFT code. If that leaves no O or no metal, the most changed one is added, which is that within 4 Å whose 1s level the defect moves most, up or down. In, Ga and Zn count as bonded to O within 2.65, 2.35 and 2.5 Å, and to H within 2.45, 2.2 and 2.25, and H to O within 1.3. Against PySCF's r²SCAN with all electrons in 11 small molecules, the gradients at In, Ga and Zn were on average 10 to 12% too small with the usual potentials, and 2 to 4% with semicore ones, which free the next s and p shells. With either they were about 4% too small at O, and 3% too large at H. In four cells of amorphous InGaZnO₄, semicore potentials raised In's by 10%, Ga's by 9% and Zn's by 4%. No value here is corrected for that. In five defects' cells with the usual potentials, a cutoff of 600 eV or four k-points moved an element's in r²SCAN by under 1% on average. No larger cell was tried, and no second code has repeated a film. Against seven measured couplings of Zn, Ga and O in crystalline oxides and hydroxides, r²SCAN's median miss was 20%, which misses our bar of 15%, LAK's 20% and HSE06's 18%. r²SCAN's were 20 to 26% too small at three Ga, 43% at the one Zn, and up to 17% too large at three O. With semicore potentials, which we tried afterwards, its median miss was 18%. We found none at In or H, or in a film. Sites with no such form, which can be most of them, give no value. Two sites that lead to one form count once, and a quantity is over those that have it in all its methods. The methods share their atoms, so they can agree on a difference that is only the sample's scatter."], "members": [{"member": "In:Ga:Zn = 1:1:0, cooled at 10 K/ps", "note": "Over 24 values, with a standard error of about 1.8. In 24, the form is of a sort that in HSE06 is almost never as stable as charge +1, except in Ga-rich films with no In. In 6, the form leaves a lasting rearrangement of the film. In 14, the form lies over another that a wider search found at its site. In 9, the form is shallow in r²SCAN, and may ionise in a larger cell. In 2, the form relaxes to another structure in HSE06.", "r²SCAN": 22.7, "LAK": 24.0, "HSE06": 23.6}, {"member": "In:Ga:Zn = 1:1:1, cooled at 10 K/ps", "note": "Over 36 values, with a standard error of about 1.2. In 6, the form leaves a lasting rearrangement of the film. In 28, the form lies over another that a wider search found at its site. In 36, the form is of a sort that in HSE06 is almost never as stable as charge +1, except in Ga-rich films with no In. In 15, the form is shallow in r²SCAN, and may ionise in a larger cell. In 1, the form relaxes to another structure in HSE06.", "r²SCAN": 21.0, "LAK": 22.0, "HSE06": 22.0}, {"member": "In:Ga:Zn = 1:1:2, cooled at 30 K/ps", "note": "Over 12 values, with a standard error of about 1.7. In 4, the form is shallow in r²SCAN, and may ionise in a larger cell. In 2, the form leaves a lasting rearrangement of the film. In 4, the form lies over another that a wider search found at its site. In 12, the form is of a sort that in HSE06 is almost never as stable as charge +1, except in Ga-rich films with no In.", "r²SCAN": 22.5, "LAK": 23.7, "HSE06": 23.6}, {"member": "In:Ga:Zn = 1:1:4, cooled at 10 K/ps", "note": "Over 7 values, with a standard error of about 1.8. In 3, the form is shallow in r²SCAN, and may ionise in a larger cell. In 4, the form lies over another that a wider search found at its site. In 7, the form is of a sort that in HSE06 is almost never as stable as charge +1, except in Ga-rich films with no In. In 1, the form leaves a lasting rearrangement of the film.", "r²SCAN": 21.9, "LAK": 23.3, "HSE06": 23.2}], "agreement": {"margin": 2.6, "all methods": {"on_each_member's_sign": {"agree": 4, "disagree": 0}, "on_each_pair's_order": {"agree": 0, "disagree": 0, "too_close_to_tell": 6}}, "LAK against r²SCAN": {"on_each_member's_sign": {"agree": 4, "disagree": 0}, "on_each_pair's_order": {"agree": 0, "disagree": 0, "too_close_to_tell": 6}, "mean_difference": 1.23, "mean_absolute_difference_as_percent_of_the_mean_size": 5.6, "mean_absolute_difference_in_changes_between_members_as_percent_of_their_mean_size": null}, "HSE06 against r²SCAN": {"on_each_member's_sign": {"agree": 4, "disagree": 0}, "on_each_pair's_order": {"agree": 0, "disagree": 0, "too_close_to_tell": 6}, "mean_difference": 1.08, "mean_absolute_difference_as_percent_of_the_mean_size": 4.9, "mean_absolute_difference_in_changes_between_members_as_percent_of_their_mean_size": null}}}, {"quantity": "the mean over a film of the size of ⁷¹Ga's C_Q at the nearest metal to an H on metal at charge +1, in MHz", "methods_and_checks": ["Plane-wave PAW DFT in VASP 6.6.1, with the potentials In_d, Ga_d_GW, Zn, O and H, at 450 eV, in a periodic amorphous cell of about 72 metal atoms, made self-consistent at the one k-point (¼, ¼, ¼). Each run begins with a rough one in PBEsol, which in a charged cell gives a BRMIX warning, as it starts from neutral atoms. Every run is a single point at a structure that r²SCAN relaxed in our DFT code, in a cell that a learned potential had quenched. A defect's structure is a minimum from a search about one site. It needn't be the lowest there, nor its charge the stable one. The cell has one defect for about 100 O, and a uniform background cancels any charge. Its O are matched to the perfect film's by the least movement, which also names any vacant site, and a distance from the defect is from the nearest of that site and its H. r²SCAN and LAK are meta-GGAs, and HSE06 is a screened hybrid. A quadrupole coupling, as NMR sees it, is C_Q = eQV_zz/h, where V_zz is the largest principal value in size of the electric field gradient at the nucleus, with the atoms at rest and no spin. η is that tensor's asymmetry, from 0 to 1, and near 1 the sign of C_Q means little. Q is 2.85783 for ²H, −25.58 for ¹⁷O, 772 for ¹¹⁵In, 107 for ⁷¹Ga and 122 for ⁶⁷Zn, in mb (Pyykkö, Mol. Phys. 116, 1328, 2018), the last good to 8%. The cores are frozen, so their polarisation is left out. The atoms described are any H, any hydroxyl's O, the nearest metal to any H on metal and, where electrons are trapped, the nearby metal or pair of metals whose spheres gain most s electrons in r²SCAN. Beside an H, those must also match the metals that hold the electrons in our DFT code. If that leaves no O or no metal, the most changed one is added, which is that within 4 Å whose 1s level the defect moves most, up or down. In, Ga and Zn count as bonded to O within 2.65, 2.35 and 2.5 Å, and to H within 2.45, 2.2 and 2.25, and H to O within 1.3. Against PySCF's r²SCAN with all electrons in 11 small molecules, the gradients at In, Ga and Zn were on average 10 to 12% too small with the usual potentials, and 2 to 4% with semicore ones, which free the next s and p shells. With either they were about 4% too small at O, and 3% too large at H. In four cells of amorphous InGaZnO₄, semicore potentials raised In's by 10%, Ga's by 9% and Zn's by 4%. No value here is corrected for that. In five defects' cells with the usual potentials, a cutoff of 600 eV or four k-points moved an element's in r²SCAN by under 1% on average. No larger cell was tried, and no second code has repeated a film. Against seven measured couplings of Zn, Ga and O in crystalline oxides and hydroxides, r²SCAN's median miss was 20%, which misses our bar of 15%, LAK's 20% and HSE06's 18%. r²SCAN's were 20 to 26% too small at three Ga, 43% at the one Zn, and up to 17% too large at three O. With semicore potentials, which we tried afterwards, its median miss was 18%. We found none at In or H, or in a film. Sites with no such form, which can be most of them, give no value. Two sites that lead to one form count once, and a quantity is over those that have it in all its methods. The methods share their atoms, so they can agree on a difference that is only the sample's scatter."], "members": [{"member": "In:Ga:Zn = 1:1:0, cooled at 10 K/ps", "note": "Over 17 values, with a standard error of about 1.3. In 2, the form leaves a lasting rearrangement of the film. In 1, the form lies over another that a wider search found at its site.", "r²SCAN": 16.3, "LAK": 16.3, "HSE06": 16.8}, {"member": "In:Ga:Zn = 1:1:1, cooled at 10 K/ps", "note": "Over 22 values, with a standard error of about 1.0. In 4, the form leaves a lasting rearrangement of the film. In 3, the form lies over another that a wider search found at its site.", "r²SCAN": 14.4, "LAK": 14.4, "HSE06": 14.9}, {"member": "In:Ga:Zn = 1:1:2, cooled at 30 K/ps", "note": "Over 9 values, with a standard error of about 1.3. In 1, the form lies over another that a wider search found at its site. In 2, the form leaves a lasting rearrangement of the film.", "r²SCAN": 12.7, "LAK": 12.6, "HSE06": 13.3}, {"member": "In:Ga:Zn = 1:1:4, cooled at 10 K/ps", "note": "Over 8 values, with a standard error of about 3.4. In 2, the form leaves a lasting rearrangement of the film.", "r²SCAN": 15.6, "LAK": 15.7, "HSE06": 16.3}], "agreement": {"margin": 4.8, "all methods": {"on_each_member's_sign": {"agree": 4, "disagree": 0}, "on_each_pair's_order": {"agree": 0, "disagree": 0, "too_close_to_tell": 6}}, "LAK against r²SCAN": {"on_each_member's_sign": {"agree": 4, "disagree": 0}, "on_each_pair's_order": {"agree": 0, "disagree": 0, "too_close_to_tell": 6}, "mean_difference": 0.0, "mean_absolute_difference_as_percent_of_the_mean_size": 0.3, "mean_absolute_difference_in_changes_between_members_as_percent_of_their_mean_size": null}, "HSE06 against r²SCAN": {"on_each_member's_sign": {"agree": 4, "disagree": 0}, "on_each_pair's_order": {"agree": 0, "disagree": 0, "too_close_to_tell": 6}, "mean_difference": 0.575, "mean_absolute_difference_as_percent_of_the_mean_size": 3.9, "mean_absolute_difference_in_changes_between_members_as_percent_of_their_mean_size": null}}}, {"quantity": "the mean over a film of the size of ⁷¹Ga's C_Q at the nearest metal to an H on metal at charge −1 (with two electrons trapped on metals), in MHz", "methods_and_checks": ["Plane-wave PAW DFT in VASP 6.6.1, with the potentials In_d, Ga_d_GW, Zn, O and H, at 450 eV, in a periodic amorphous cell of about 72 metal atoms, made self-consistent at the one k-point (¼, ¼, ¼). Each run begins with a rough one in PBEsol, which in a charged cell gives a BRMIX warning, as it starts from neutral atoms. Every run is a single point at a structure that r²SCAN relaxed in our DFT code, in a cell that a learned potential had quenched. A defect's structure is a minimum from a search about one site. It needn't be the lowest there, nor its charge the stable one. The cell has one defect for about 100 O, and a uniform background cancels any charge. Its O are matched to the perfect film's by the least movement, which also names any vacant site, and a distance from the defect is from the nearest of that site and its H. r²SCAN and LAK are meta-GGAs, and HSE06 is a screened hybrid. A quadrupole coupling, as NMR sees it, is C_Q = eQV_zz/h, where V_zz is the largest principal value in size of the electric field gradient at the nucleus, with the atoms at rest and no spin. η is that tensor's asymmetry, from 0 to 1, and near 1 the sign of C_Q means little. Q is 2.85783 for ²H, −25.58 for ¹⁷O, 772 for ¹¹⁵In, 107 for ⁷¹Ga and 122 for ⁶⁷Zn, in mb (Pyykkö, Mol. Phys. 116, 1328, 2018), the last good to 8%. The cores are frozen, so their polarisation is left out. The atoms described are any H, any hydroxyl's O, the nearest metal to any H on metal and, where electrons are trapped, the nearby metal or pair of metals whose spheres gain most s electrons in r²SCAN. Beside an H, those must also match the metals that hold the electrons in our DFT code. If that leaves no O or no metal, the most changed one is added, which is that within 4 Å whose 1s level the defect moves most, up or down. In, Ga and Zn count as bonded to O within 2.65, 2.35 and 2.5 Å, and to H within 2.45, 2.2 and 2.25, and H to O within 1.3. Against PySCF's r²SCAN with all electrons in 11 small molecules, the gradients at In, Ga and Zn were on average 10 to 12% too small with the usual potentials, and 2 to 4% with semicore ones, which free the next s and p shells. With either they were about 4% too small at O, and 3% too large at H. In four cells of amorphous InGaZnO₄, semicore potentials raised In's by 10%, Ga's by 9% and Zn's by 4%. No value here is corrected for that. In five defects' cells with the usual potentials, a cutoff of 600 eV or four k-points moved an element's in r²SCAN by under 1% on average. No larger cell was tried, and no second code has repeated a film. Against seven measured couplings of Zn, Ga and O in crystalline oxides and hydroxides, r²SCAN's median miss was 20%, which misses our bar of 15%, LAK's 20% and HSE06's 18%. r²SCAN's were 20 to 26% too small at three Ga, 43% at the one Zn, and up to 17% too large at three O. With semicore potentials, which we tried afterwards, its median miss was 18%. We found none at In or H, or in a film. Sites with no such form, which can be most of them, give no value. Two sites that lead to one form count once, and a quantity is over those that have it in all its methods. The methods share their atoms, so they can agree on a difference that is only the sample's scatter."], "members": [{"member": "In:Ga:Zn = 1:1:0, cooled at 10 K/ps", "note": "Over 18 values, with a standard error of about 1.9. In 18, the form is of a sort that in HSE06 is almost never as stable as charge +1, except in Ga-rich films with no In. In 6, the form leaves a lasting rearrangement of the film. In 12, the form lies over another that a wider search found at its site. In 6, the form is shallow in r²SCAN, and may ionise in a larger cell. In 1, the form relaxes to another structure in HSE06.", "r²SCAN": 19.9, "LAK": 20.0, "HSE06": 20.5}, {"member": "In:Ga:Zn = 1:1:1, cooled at 10 K/ps", "note": "Over 24 values, with a standard error of about 1.6. In 7, the form leaves a lasting rearrangement of the film. In 16, the form lies over another that a wider search found at its site. In 24, the form is of a sort that in HSE06 is almost never as stable as charge +1, except in Ga-rich films with no In. In 16, the form is shallow in r²SCAN, and may ionise in a larger cell. In 1, the form relaxes to another structure in HSE06.", "r²SCAN": 20.4, "LAK": 20.5, "HSE06": 20.9}, {"member": "In:Ga:Zn = 1:1:2, cooled at 30 K/ps", "note": "Over 10 values, with a standard error of about 2.3. In 7, the form is shallow in r²SCAN, and may ionise in a larger cell. In 4, the form leaves a lasting rearrangement of the film. In 7, the form lies over another that a wider search found at its site. In 10, the form is of a sort that in HSE06 is almost never as stable as charge +1, except in Ga-rich films with no In.", "r²SCAN": 15.6, "LAK": 15.6, "HSE06": 16.1}, {"member": "In:Ga:Zn = 1:1:4, cooled at 10 K/ps", "note": "Over 5 values, with a standard error of about 2.8. In 4, the form is shallow in r²SCAN, and may ionise in a larger cell. In 2, the form lies over another that a wider search found at its site. In 5, the form is of a sort that in HSE06 is almost never as stable as charge +1, except in Ga-rich films with no In. In 2, the form leaves a lasting rearrangement of the film."}]}, {"quantity": "the mean over a film of the size of ⁶⁷Zn's C_Q at a metal with a share of the trapped electrons at charge −1 (with two electrons trapped on metals), in MHz", "methods_and_checks": ["Plane-wave PAW DFT in VASP 6.6.1, with the potentials In_d, Ga_d_GW, Zn, O and H, at 450 eV, in a periodic amorphous cell of about 72 metal atoms, made self-consistent at the one k-point (¼, ¼, ¼). Each run begins with a rough one in PBEsol, which in a charged cell gives a BRMIX warning, as it starts from neutral atoms. Every run is a single point at a structure that r²SCAN relaxed in our DFT code, in a cell that a learned potential had quenched. A defect's structure is a minimum from a search about one site. It needn't be the lowest there, nor its charge the stable one. The cell has one defect for about 100 O, and a uniform background cancels any charge. Its O are matched to the perfect film's by the least movement, which also names any vacant site, and a distance from the defect is from the nearest of that site and its H. r²SCAN and LAK are meta-GGAs, and HSE06 is a screened hybrid. A quadrupole coupling, as NMR sees it, is C_Q = eQV_zz/h, where V_zz is the largest principal value in size of the electric field gradient at the nucleus, with the atoms at rest and no spin. η is that tensor's asymmetry, from 0 to 1, and near 1 the sign of C_Q means little. Q is 2.85783 for ²H, −25.58 for ¹⁷O, 772 for ¹¹⁵In, 107 for ⁷¹Ga and 122 for ⁶⁷Zn, in mb (Pyykkö, Mol. Phys. 116, 1328, 2018), the last good to 8%. The cores are frozen, so their polarisation is left out. The atoms described are any H, any hydroxyl's O, the nearest metal to any H on metal and, where electrons are trapped, the nearby metal or pair of metals whose spheres gain most s electrons in r²SCAN. Beside an H, those must also match the metals that hold the electrons in our DFT code. If that leaves no O or no metal, the most changed one is added, which is that within 4 Å whose 1s level the defect moves most, up or down. In, Ga and Zn count as bonded to O within 2.65, 2.35 and 2.5 Å, and to H within 2.45, 2.2 and 2.25, and H to O within 1.3. Against PySCF's r²SCAN with all electrons in 11 small molecules, the gradients at In, Ga and Zn were on average 10 to 12% too small with the usual potentials, and 2 to 4% with semicore ones, which free the next s and p shells. With either they were about 4% too small at O, and 3% too large at H. In four cells of amorphous InGaZnO₄, semicore potentials raised In's by 10%, Ga's by 9% and Zn's by 4%. No value here is corrected for that. In five defects' cells with the usual potentials, a cutoff of 600 eV or four k-points moved an element's in r²SCAN by under 1% on average. No larger cell was tried, and no second code has repeated a film. Against seven measured couplings of Zn, Ga and O in crystalline oxides and hydroxides, r²SCAN's median miss was 20%, which misses our bar of 15%, LAK's 20% and HSE06's 18%. r²SCAN's were 20 to 26% too small at three Ga, 43% at the one Zn, and up to 17% too large at three O. With semicore potentials, which we tried afterwards, its median miss was 18%. We found none at In or H, or in a film. Sites with no such form, which can be most of them, give no value. Two sites that lead to one form count once, and a quantity is over those that have it in all its methods. The methods share their atoms, so they can agree on a difference that is only the sample's scatter."], "members": [{"member": "In:Ga:Zn = 1:1:1, cooled at 10 K/ps", "note": "Over 27 values, with a standard error of about 1.9. In 7, the form leaves a lasting rearrangement of the film. In 17, the form lies over another that a wider search found at its site. In 27, the form is of a sort that in HSE06 is almost never as stable as charge +1, except in Ga-rich films with no In. In 13, the form is shallow in r²SCAN, and may ionise in a larger cell.", "r²SCAN": 21.5, "LAK": 22.1, "HSE06": 22.3}, {"member": "In:Ga:Zn = 1:1:2, cooled at 30 K/ps", "note": "Over 14 values, with a standard error of about 2.4. In 9, the form is shallow in r²SCAN, and may ionise in a larger cell. In 8, the form lies over another that a wider search found at its site. In 14, the form is of a sort that in HSE06 is almost never as stable as charge +1, except in Ga-rich films with no In. In 6, the form leaves a lasting rearrangement of the film.", "r²SCAN": 22.8, "LAK": 23.5, "HSE06": 23.6}, {"member": "In:Ga:Zn = 1:1:4, cooled at 10 K/ps", "note": "Over 14 values, with a standard error of about 3.0. In 10, the form is shallow in r²SCAN, and may ionise in a larger cell. In 6, the form lies over another that a wider search found at its site. In 14, the form is of a sort that in HSE06 is almost never as stable as charge +1, except in Ga-rich films with no In. In 5, the form leaves a lasting rearrangement of the film.", "r²SCAN": 24.9, "LAK": 25.7, "HSE06": 25.9}], "agreement": {"margin": 4.3, "all methods": {"on_each_member's_sign": {"agree": 3, "disagree": 0}, "on_each_pair's_order": {"agree": 0, "disagree": 0, "too_close_to_tell": 3}}, "LAK against r²SCAN": {"on_each_member's_sign": {"agree": 3, "disagree": 0}, "on_each_pair's_order": {"agree": 0, "disagree": 0, "too_close_to_tell": 3}, "mean_difference": 0.7, "mean_absolute_difference_as_percent_of_the_mean_size": 3.0, "mean_absolute_difference_in_changes_between_members_as_percent_of_their_mean_size": null}, "HSE06 against r²SCAN": {"on_each_member's_sign": {"agree": 3, "disagree": 0}, "on_each_pair's_order": {"agree": 0, "disagree": 0, "too_close_to_tell": 3}, "mean_difference": 0.867, "mean_absolute_difference_as_percent_of_the_mean_size": 3.8, "mean_absolute_difference_in_changes_between_members_as_percent_of_their_mean_size": null}}}, {"quantity": "the mean over a film of the size of ⁶⁷Zn's C_Q at the nearest metal to an H on metal at charge +1, in MHz", "methods_and_checks": ["Plane-wave PAW DFT in VASP 6.6.1, with the potentials In_d, Ga_d_GW, Zn, O and H, at 450 eV, in a periodic amorphous cell of about 72 metal atoms, made self-consistent at the one k-point (¼, ¼, ¼). Each run begins with a rough one in PBEsol, which in a charged cell gives a BRMIX warning, as it starts from neutral atoms. Every run is a single point at a structure that r²SCAN relaxed in our DFT code, in a cell that a learned potential had quenched. A defect's structure is a minimum from a search about one site. It needn't be the lowest there, nor its charge the stable one. The cell has one defect for about 100 O, and a uniform background cancels any charge. Its O are matched to the perfect film's by the least movement, which also names any vacant site, and a distance from the defect is from the nearest of that site and its H. r²SCAN and LAK are meta-GGAs, and HSE06 is a screened hybrid. A quadrupole coupling, as NMR sees it, is C_Q = eQV_zz/h, where V_zz is the largest principal value in size of the electric field gradient at the nucleus, with the atoms at rest and no spin. η is that tensor's asymmetry, from 0 to 1, and near 1 the sign of C_Q means little. Q is 2.85783 for ²H, −25.58 for ¹⁷O, 772 for ¹¹⁵In, 107 for ⁷¹Ga and 122 for ⁶⁷Zn, in mb (Pyykkö, Mol. Phys. 116, 1328, 2018), the last good to 8%. The cores are frozen, so their polarisation is left out. The atoms described are any H, any hydroxyl's O, the nearest metal to any H on metal and, where electrons are trapped, the nearby metal or pair of metals whose spheres gain most s electrons in r²SCAN. Beside an H, those must also match the metals that hold the electrons in our DFT code. If that leaves no O or no metal, the most changed one is added, which is that within 4 Å whose 1s level the defect moves most, up or down. In, Ga and Zn count as bonded to O within 2.65, 2.35 and 2.5 Å, and to H within 2.45, 2.2 and 2.25, and H to O within 1.3. Against PySCF's r²SCAN with all electrons in 11 small molecules, the gradients at In, Ga and Zn were on average 10 to 12% too small with the usual potentials, and 2 to 4% with semicore ones, which free the next s and p shells. With either they were about 4% too small at O, and 3% too large at H. In four cells of amorphous InGaZnO₄, semicore potentials raised In's by 10%, Ga's by 9% and Zn's by 4%. No value here is corrected for that. In five defects' cells with the usual potentials, a cutoff of 600 eV or four k-points moved an element's in r²SCAN by under 1% on average. No larger cell was tried, and no second code has repeated a film. Against seven measured couplings of Zn, Ga and O in crystalline oxides and hydroxides, r²SCAN's median miss was 20%, which misses our bar of 15%, LAK's 20% and HSE06's 18%. r²SCAN's were 20 to 26% too small at three Ga, 43% at the one Zn, and up to 17% too large at three O. With semicore potentials, which we tried afterwards, its median miss was 18%. We found none at In or H, or in a film. Sites with no such form, which can be most of them, give no value. Two sites that lead to one form count once, and a quantity is over those that have it in all its methods. The methods share their atoms, so they can agree on a difference that is only the sample's scatter."], "members": [{"member": "In:Ga:Zn = 1:1:1, cooled at 10 K/ps", "note": "Over 17 values, with a standard error of about 2.4. In 4, the form leaves a lasting rearrangement of the film. In 1, the form lies over another that a wider search found at its site. In 1, the form relaxes to another structure in HSE06.", "r²SCAN": 21.5, "LAK": 21.8, "HSE06": 22.2}, {"member": "In:Ga:Zn = 1:1:2, cooled at 30 K/ps", "note": "Over 12 values, with a standard error of about 2.1. In 3, the form lies over another that a wider search found at its site. In 1, the form leaves a lasting rearrangement of the film.", "r²SCAN": 23.0, "LAK": 23.3, "HSE06": 23.9}, {"member": "In:Ga:Zn = 1:1:4, cooled at 10 K/ps", "note": "Over 9 values, with a standard error of about 3.0. In 2, the form leaves a lasting rearrangement of the film.", "r²SCAN": 19.9, "LAK": 20.2, "HSE06": 20.4}], "agreement": {"margin": 4.2, "all methods": {"on_each_member's_sign": {"agree": 3, "disagree": 0}, "on_each_pair's_order": {"agree": 0, "disagree": 0, "too_close_to_tell": 3}}, "LAK against r²SCAN": {"on_each_member's_sign": {"agree": 3, "disagree": 0}, "on_each_pair's_order": {"agree": 0, "disagree": 0, "too_close_to_tell": 3}, "mean_difference": 0.3, "mean_absolute_difference_as_percent_of_the_mean_size": 1.4, "mean_absolute_difference_in_changes_between_members_as_percent_of_their_mean_size": null}, "HSE06 against r²SCAN": {"on_each_member's_sign": {"agree": 3, "disagree": 0}, "on_each_pair's_order": {"agree": 0, "disagree": 0, "too_close_to_tell": 3}, "mean_difference": 0.7, "mean_absolute_difference_as_percent_of_the_mean_size": 3.3, "mean_absolute_difference_in_changes_between_members_as_percent_of_their_mean_size": null}}}, {"quantity": "the mean over a film of the size of ⁶⁷Zn's C_Q at the nearest metal to an H on metal at charge −1 (with two electrons trapped on metals), in MHz", "methods_and_checks": ["Plane-wave PAW DFT in VASP 6.6.1, with the potentials In_d, Ga_d_GW, Zn, O and H, at 450 eV, in a periodic amorphous cell of about 72 metal atoms, made self-consistent at the one k-point (¼, ¼, ¼). Each run begins with a rough one in PBEsol, which in a charged cell gives a BRMIX warning, as it starts from neutral atoms. Every run is a single point at a structure that r²SCAN relaxed in our DFT code, in a cell that a learned potential had quenched. A defect's structure is a minimum from a search about one site. It needn't be the lowest there, nor its charge the stable one. The cell has one defect for about 100 O, and a uniform background cancels any charge. Its O are matched to the perfect film's by the least movement, which also names any vacant site, and a distance from the defect is from the nearest of that site and its H. r²SCAN and LAK are meta-GGAs, and HSE06 is a screened hybrid. A quadrupole coupling, as NMR sees it, is C_Q = eQV_zz/h, where V_zz is the largest principal value in size of the electric field gradient at the nucleus, with the atoms at rest and no spin. η is that tensor's asymmetry, from 0 to 1, and near 1 the sign of C_Q means little. Q is 2.85783 for ²H, −25.58 for ¹⁷O, 772 for ¹¹⁵In, 107 for ⁷¹Ga and 122 for ⁶⁷Zn, in mb (Pyykkö, Mol. Phys. 116, 1328, 2018), the last good to 8%. The cores are frozen, so their polarisation is left out. The atoms described are any H, any hydroxyl's O, the nearest metal to any H on metal and, where electrons are trapped, the nearby metal or pair of metals whose spheres gain most s electrons in r²SCAN. Beside an H, those must also match the metals that hold the electrons in our DFT code. If that leaves no O or no metal, the most changed one is added, which is that within 4 Å whose 1s level the defect moves most, up or down. In, Ga and Zn count as bonded to O within 2.65, 2.35 and 2.5 Å, and to H within 2.45, 2.2 and 2.25, and H to O within 1.3. Against PySCF's r²SCAN with all electrons in 11 small molecules, the gradients at In, Ga and Zn were on average 10 to 12% too small with the usual potentials, and 2 to 4% with semicore ones, which free the next s and p shells. With either they were about 4% too small at O, and 3% too large at H. In four cells of amorphous InGaZnO₄, semicore potentials raised In's by 10%, Ga's by 9% and Zn's by 4%. No value here is corrected for that. In five defects' cells with the usual potentials, a cutoff of 600 eV or four k-points moved an element's in r²SCAN by under 1% on average. No larger cell was tried, and no second code has repeated a film. Against seven measured couplings of Zn, Ga and O in crystalline oxides and hydroxides, r²SCAN's median miss was 20%, which misses our bar of 15%, LAK's 20% and HSE06's 18%. r²SCAN's were 20 to 26% too small at three Ga, 43% at the one Zn, and up to 17% too large at three O. With semicore potentials, which we tried afterwards, its median miss was 18%. We found none at In or H, or in a film. Sites with no such form, which can be most of them, give no value. Two sites that lead to one form count once, and a quantity is over those that have it in all its methods. The methods share their atoms, so they can agree on a difference that is only the sample's scatter."], "members": [{"member": "In:Ga:Zn = 1:1:1, cooled at 10 K/ps", "note": "Over 24 values, with a standard error of about 1.3. In 10, the form is shallow in r²SCAN, and may ionise in a larger cell. In 24, the form is of a sort that in HSE06 is almost never as stable as charge +1, except in Ga-rich films with no In. In 14, the form lies over another that a wider search found at its site. In 4, the form leaves a lasting rearrangement of the film.", "r²SCAN": 19.4, "LAK": 19.7, "HSE06": 20.0}, {"member": "In:Ga:Zn = 1:1:2, cooled at 30 K/ps", "note": "Over 18 values, with a standard error of about 1.3. In 18, the form is of a sort that in HSE06 is almost never as stable as charge +1, except in Ga-rich films with no In. In 8, the form is shallow in r²SCAN, and may ionise in a larger cell. In 6, the form leaves a lasting rearrangement of the film. In 6, the form lies over another that a wider search found at its site.", "r²SCAN": 20.5, "LAK": 20.9, "HSE06": 21.3}, {"member": "In:Ga:Zn = 1:1:4, cooled at 10 K/ps", "note": "Over 16 values, with a standard error of about 2.6. In 9, the form is shallow in r²SCAN, and may ionise in a larger cell. In 7, the form lies over another that a wider search found at its site. In 16, the form is of a sort that in HSE06 is almost never as stable as charge +1, except in Ga-rich films with no In. In 4, the form leaves a lasting rearrangement of the film.", "r²SCAN": 22.6, "LAK": 23.0, "HSE06": 23.4}], "agreement": {"margin": 3.7, "all methods": {"on_each_member's_sign": {"agree": 3, "disagree": 0}, "on_each_pair's_order": {"agree": 0, "disagree": 0, "too_close_to_tell": 3}}, "LAK against r²SCAN": {"on_each_member's_sign": {"agree": 3, "disagree": 0}, "on_each_pair's_order": {"agree": 0, "disagree": 0, "too_close_to_tell": 3}, "mean_difference": 0.367, "mean_absolute_difference_as_percent_of_the_mean_size": 1.8, "mean_absolute_difference_in_changes_between_members_as_percent_of_their_mean_size": null}, "HSE06 against r²SCAN": {"on_each_member's_sign": {"agree": 3, "disagree": 0}, "on_each_pair's_order": {"agree": 0, "disagree": 0, "too_close_to_tell": 3}, "mean_difference": 0.733, "mean_absolute_difference_as_percent_of_the_mean_size": 3.5, "mean_absolute_difference_in_changes_between_members_as_percent_of_their_mean_size": null}}}]}